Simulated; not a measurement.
{"formula": "MgGa12Al7", "space_group": "R-3", "property": "Bader charges", "method": {"name": "r²SCAN, with Bader's analysis of the density", "program": "our DFT code", "known_error": "In our tests on over 100 crystals, our DFT code's and VASP's mean charges of an element differed by 0.01 e in the median, and by about 0.3 e at most, in perchlorates, where our DFT code's match a calculation with all the electrons."}, "notes": ["Sites are numbered by element in the order of the structure's list, and are given only where an element's atoms differ by 0.05 e or more.", "A Bader charge is not an oxidation state: in a salt it's usually smaller, and in an alloy it also counts how the atoms share the space.", "Our own script averages the atoms' charges, and gives any maximum of the density on a bond between two like atoms of a non-metal or metalloid to those atoms.", "Electrons between the atoms, as in an electride, count as an atom's unless the density has a maximum there."], "caution": "The crystal's structure or ground state is in some doubt; see the notes after the results.", "structure": {"cell": {"a": 11.559, "c": 9.378}, "sites": [["Mg", "3a", 0, 0, 0], ["Ga", "18f", 0.0452, 0.2542, 0.4256], ["Ga", "18f", 0.0568, 0.5493, 0.6588], ["Al", "3b", 0, 0, 0.5], ["Al", "18f", 0.0075, 0.1461, 0.7477]], "relaxed_in": "r²SCAN", "starting_structure": "a calculated one from the Alexandria database"}, "values": {"mean_charges_e": {"Mg": 1.59, "Ga": -0.44, "Al": 0.52}, "charges_of_unlike_sites_e": {"Ga1": -0.32, "Ga2": -0.55, "Al1": 0.36, "Al2": 0.55}, "mean_basin_volumes_Å3": {"Mg": 5.5, "Ga": 21.0, "Al": 14.8}}, "ground_state": {"method": "r²SCAN", "program": "our DFT code", "energy_above_hull_meV_per_atom": 123, "magnetic_order": "none"}, "notes_on_the_results": {"notes": ["The remaining notes are on the crystal's structure and ground state.", "Started from a learned potential's guess instead, DFT relaxes the crystal into another form, with space group R-3 and 18.31 Å³ per atom, which is 4 meV per atom lower."]}, "run_times": {"this_property": ["Our DFT code, r²SCAN single point with Bader charges (20 atoms, 7×7×7 k-mesh): 23 s on 16 vCPUs (AMD EPYC)."]}}